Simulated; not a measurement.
{"formula": "CaTa4N6", "space_group": "Cmcm", "property": "optical response and colour of a metal", "method": {"name": "r²SCAN", "program": "dft", "known_error": "In our tests on 21 metals, its reflectance near 633 nm missed the measured one by 4 percentage points in the median, but by 19 to 28 in copper, TiN and AuAl₂, and in an earlier test by 38 in VN."}, "notes": ["The spectrum is that of independent particles, without local fields or spin–orbit coupling. The free electrons' damping isn't calculated, but taken as 0.1 eV. The transitions between bands are smeared by 0.1 eV, and their lifetimes, which would smooth peaks and dips, are left out.", "A reflectance is a flat surface's at normal incidence, and the colour is that of its mirror reflection in daylight. They and ε are means over polarisations. The film is free-standing and has that mean ε, and the sunlight is AM1.5G. The sphere is far smaller than the wavelength, and a value for a range is a mean over photon energy. The dip is the lowest clear local minimum from 390 to 750 nm, and its place is only rough.", "The lowest plasmon is taken as the first energy at which ε₁ rises through zero with an ε₂ under 2, or under 5 if that zero is sharp. The strongest peak of energy loss can lie far higher. Over 8 eV ε₁ often grazes zero, so the plasmon can be many eV wide, and another zero could have counted. Its energy hasn't been tested against measurement."], "values": {"unscreened_plasma_energy_of_free_electrons_eV": 2.83, "least_unscreened_plasma_energy_over_polarisations_eV": 0.89, "polarisation_of_plasmon_and_onset": "along a", "lowest_plasmon_eV": 15.38, "interband_onset_eV": null, "reflectance_percent": {"450 nm": 33, "550 nm": 48, "633 nm": 57, "650 nm": 57}, "permittivity_at_633_nm": {"ε1": -0.23, "ε2": 22}, "dip_in_reflectance": {"wavelength_nm": 410, "reflectance_percent": 28}, "interband_ε2": {"0.5 eV": 22, "0.75 eV": 24, "1 eV": 13, "1.25 eV": 12, "1.5 eV": 20, "2 eV": 21, "3 eV": 6.2, "5 eV": 7.2}, "plasmonic_quality_−ε1/ε2_at_633_nm": 0.01, "colour_CIELAB": {"L*": 75, "a*": 3, "b*": 18, "C*": 19}, "sunlight_absorbed_by_an_opaque_piece_percent": 51, "daylight_through_a_10_nm_film_percent": 34, "width_of_hyperbolic_range_eV": 0.0, "absorption_of_a_small_sphere_in_water_um2_per_um3": {"400 to 700 nm": 20, "700 to 1350 nm": 4.0}, "mean_interband_ε2_from_800_to_2500_nm": 18}, "structure": {"cell": {"a": 3.066, "b": 10.255, "c": 15.952}, "sites": [["Ca", "4c", 0, 0.153, 0.25], ["Ta", "8f", 0, 0.1029, 0.635], ["Ta", "8f", 0, 0.3566, 0.5427], ["N", "4a", 0, 0, 0], ["N", "4c", 0, 0.8358, 0.25], ["N", "8f", 0, 0.2695, 0.0914], ["N", "8f", 0, 0.4649, 0.6528]], "relaxed_in": "r²SCAN", "starting_structure": "a calculated one from the Alexandria database"}, "ground_state": {"method": "r²SCAN", "program": "dft", "energy_above_hull_meV_per_atom": 59, "magnetic_order": "none"}, "notes_on_the_results": {"notes": ["The free electrons' plasma energy is 2.83 eV (4.2 along a, 2.5 along b and 0.9 along c). The plasmon is given for light polarised along a, where the crystal conducts best. That polarisation's ε₁ first rises through zero at 2.73 eV, but with an ε₂ of 5.5 that is too damped to count as a plasmon. The lowest zero that is sharp, or has little loss, is the plasmon at 15.38 eV.", "Up to 8 eV, the mean ε₂ of the transitions between bands has local peaks of 24 at 1.8 eV and 8.5 at 3.4 eV. For light polarised along a, the ε₂ of the transitions between bands is already over 1 at 0.3 eV, the lowest energy that is looked at, so no onset is given. A clear window, in which it stays under 1 just above the plasmon, is looked for only where the plasmon lies under 5 eV.", "At 633 nm, by axis, ε is −5.0 + 11i along a, 1.3 + 29i along b and 3.1 + 27i along c. Depending on the polarisation, it reflects 55% along a, 59% along b and 57% along c, a contrast of 3 points by the unrounded values.", "Between 0.5 and 5 eV, a small sphere of it in water absorbs with its most prominent peak at 2.71 eV, where its cross-section for each volume is 27 μm² per μm³ and ε is −0.20 + 5.6i for the polarisation that absorbs most. By 5 eV that cross-section has risen further, to 35. The sphere's plasmon needs ε₁ near −3.5 and a small ε₂.", "From 0.3 eV, the lowest energy that is looked at, to 2.04 eV, ε₁ is negative for one polarisation and positive for another, and that is the widest of several such stretches. But to count as hyperbolic it has to be larger in size than ε₂ in both, and no such range is 0.05 eV wide. Within that stretch it comes nearest at 0.30 eV, where ε is −115 + 121i along a, −40 + 40i along b and 13 + 8.1i along c."]}, "run_times": {"this_property": ["r²SCAN single point with independent-particle optics (22 atoms, 300 k-points, 226 bands, k·p interpolation between the k-points): 48 s on 16 vCPUs (AMD EPYC)."]}}